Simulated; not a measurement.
{"formula": "TiNb2Si6", "space_group": "C222", "property": "orbital make-up of the electronic states", "method": {"name": "r²SCAN, with Löwdin's projections of the states", "program": "our DFT code", "known_error": "In our tests on 61 crystals, our DFT code and VASP agreed within 0.05 eV on a centre and 1 point on a share nine times in ten, but another choice of orbitals often changes a share by 10 to 60% of itself, and typically moves a centre by 0.1 eV, or by 0.3 for an early metal's d and 0.7 for a metal's p."}, "notes": ["Our DFT code projects the states on free atoms' orbitals, made orthogonal by Löwdin's method, and our own script averages over energy, so counts and shares are approximate.", "A shell's centre is the mean energy of the middle 80% of its filled states, over all its element's atoms, and its marks are the means around their 10% and 90% points. Its count includes its share of the bonds, so a formally empty shell has one too.", "Energies are from the Fermi level, and states are counted down to −17 eV. A shell may have gaps between its marks, so its centre is a mean and needn't be a level. Weight in a distant band can pull a mark far out, and the centre too.", "Densities of states are of both spins, and are converged to about 5%, except beside narrow peaks and in dips. Those at the Fermi level are averaged over about 0.1 eV, so beside a steep edge they take in its tail.", "The rest of the states lies in shells that aren't named, such as most elements' outer s, or in no orbital, as between the atoms. Most metals' empty p shells aren't projected on, so their neighbours' counts and shares take in part of that weight."], "values": {"filled_shells": {"Ti 3d": {"electrons_per_atom": 3.1, "centre_eV": -2.02, "lower_mark_eV": -6.1, "upper_mark_eV": -0.5}, "Nb 4d": {"electrons_per_atom": 4.6, "centre_eV": -2.81, "lower_mark_eV": -7.3, "upper_mark_eV": -0.9}, "Si 3p": {"electrons_per_atom": 2.7, "centre_eV": -4.09, "lower_mark_eV": -9.3, "upper_mark_eV": -1.4}}, "states_at_the_fermi_level_per_eV_per_atom": 0.23, "mean_states_per_eV_per_atom_in_ranges_from_the_fermi_level": {"−1.5 to 0 eV": 0.41, "−0.3 to 0 eV": 0.23, "0 to 0.3 eV": 0.28, "0 to 1.5 eV": 0.29}, "shares_at_the_fermi_level_percent": {"Nb 4d": 46, "Ti 3d": 24, "Si 3p": 22, "the rest": 8}, "states_at_the_fermi_level_per_eV_per_atom_of_its_element": {"Ti 3d": 0.51, "Nb 4d": 0.49, "Si 3p": 0.077}}, "structure": {"cell": {"a": 4.758, "b": 8.277, "c": 6.57}, "sites": [["Ti", "2a", 0, 0, 0], ["Nb", "4k", 0.25, 0.25, 0.6669], ["Si", "4g", 0, 0.3447, 0], ["Si", "8l", 0.2438, 0.42, 0.3313]], "relaxed_in": "r²SCAN", "starting_structure": "a calculated one from the Alexandria database"}, "ground_state": {"method": "r²SCAN", "program": "our DFT code", "energy_above_hull_meV_per_atom": 0, "magnetic_order": "none"}, "notes_on_the_results": {"notes": ["Within 1.5 eV of the Fermi level the density of states, per eV and atom and averaged over about 0.1 eV, is highest (0.73) at the lower end of that range. Within 1.5 eV of the Fermi level it is lowest (0.16) at the upper end of that range."]}, "run_times": {"this_property": ["Our DFT code, r²SCAN single point with density of states (9 atoms, 486 k-points, 2,560-point k-mesh for the density of states): 30 s on 16 vCPUs (AMD EPYC)."]}}